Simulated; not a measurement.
{"stack_from_the_bottom_up": "Al3Sc(111) | Si-terminated CoSi2(111)", "subject": "The electrical resistance and the adhesion of a clean, sharp join of two conductors, as at the floor of a via in a chip's wiring.", "series": ["Sharp joins with Al3Sc(111) (what changes is the other conductor, and with it the match of the lattices)", "Sharp joins with Si-terminated CoSi2(111) (what changes is the other conductor, and with it the match of the lattices)"], "method": {"structure": "Plane-wave PAW r²SCAN in our DFT code, at 0 K, with a smooth cutoff centred on 510 eV and no spin–orbit coupling. The slab has 144 atoms and 86 Å², with vacuum beyond it and a dipole correction. Its crystals share one plane lattice, at which each bulk was relaxed along the normal. Each lead's outer planes keep that bulk's spacing, and the upper ones move as one block. The rest was relaxed with 12 k-points in the plane and 0.2 eV of Gaussian smearing, without spin.", "search": "The learned potentials PET-MAD-XS and PET-MAD proposed forms, in 360 relaxations and short anneals. Those varied each crystal's translation and twin, and the number of each lead's atoms at its face (by whole formula units), which come from or go to its bulk. 2 of 2 independent searches ended within 0.01 J/m² of PET-MAD's lowest. r²SCAN relaxed 6 forms, and the lowest that kept both leads' crystals whole is given. The faces, their terminations and orientation, and the repeat were chosen, and not searched. The interfaces were kept sharp, so mixing and reaction weren't tried.", "resistance": "Landauer transmission at zero bias between two semi-infinite perfect crystals, from plane-wave PAW DFT in our DFT code, in r²SCAN, PBEsol and LAK (the meta-GGA of Lebeda, Aschebrock and Kümmel), all on one structure. The junction's potential comes from a slab of 255 atoms, with about 15 Å or more of each crystal, k-points that span 38 Å or more, a Gaussian smearing of 0.1 eV and no search for lower electronic states. Each crystal's potential comes from a bulk run of its own. The plane waves fade out smoothly around 510 eV in r²SCAN, 390 eV in PBEsol and 570 eV in LAK. The conductance per area, G, is averaged over the electrons' energies at 300 K, with the atoms at rest, and is summed over 74 inequivalent k-points in r²SCAN, on a fixed mesh of 12×12. With G₁ and G₂ the perfect crystals' ballistic conductances, the specific resistance is 1/G − (1/G₁ + 1/G₂)/2, a formula that takes the arriving electrons' directions to be randomised. 1 fΩ m² is 10⁻¹⁵ Ω m².", "adhesion": "The work of adhesion parts two materials. A bare lead is left with a perfect, pure face, for which any atoms come from or go to its bulk. Each half keeps the stack's plane lattice, and was shaken and relaxed by r²SCAN, with no search for reconstructions. The energies are single points with 22 k-points and 0.15 eV of smearing, extrapolated to none, each with a search for lower electronic states, which tries other magnetic orders in r²SCAN only. PBEsol and RPBE use r²SCAN's structures, scaled evenly to their own mean volume of the two leads."}, "checks_and_errors": {"resistance": "This method missed its lab check. On sharp joins of 27 pairs of elemental metals, the main method differed from the resistances measured in cold, mostly sputtered multilayers by a factor of 1.8 on average, with 16 too high, and several off by over threefold. A magnet counted by a quarter of the sum of its two spins' resistances. Without the 4 pairs that mix most in those samples the mean factor was 1.6. Where two pairs' measurements differ by over 75%, it ordered them rightly 83% of the time. Through a layer of h-BN it was many orders of magnitude under the one measurement, whose transferred sheet may not have been in clean contact. We found no usable measurement for a conducting liner, a residue or a compound's join. As a second code, SIESTA with TBtrans repeated 88 of our smaller junctions in PBEsol, on the same structures and by the same formula. Of those, 53 had a liner or residue, and 81 were drawn at random. It gave no result on 2 more. It hadn't finished 2 more. Our DFT code's whole resistance differed from SIESTA's by a median 1.9%, and by at most 17%.", "adhesion": "Works of adhesion missed our lab check, on 12 similar pairs, nearly all with Cu. Clean cells at 0 K differed from the measurements, most of which were made hot, by 99% of their size on average (10 too high).", "our_tests_of_these_stacks": "In 12 stacks, longer leads with refined k-points moved the resistance by under 4%, but by 9% through graphene. In eight, denser k-points moved the work by under 1%. Relaxing 4 Å more of each lead moved the work by up to 3%, and the resistance by up to 4% in six joins and by 5, 9 and 21% through three crystalline films. In 12 joins drawn at random, a search of twice the effort from another seed found a form over 0.01 J/m² lower once, by 0.02 J/m². Another orientation can change both values far more. ", "limits": "A real join is often rough, mixed or contaminated. A small repeat has no widely spaced misfit dislocations, and fixes the crystals' orientation and strain."}, "layers_in_r²SCAN": {"lower Al3Sc": {"crystal": "L12", "surface_cells": 3, "principal_strains_in_the_plane_percent": [-0.3, -0.3], "strain_along_the_normal_percent": 0.1}, "upper CoSi2": {"crystal": "fluorite", "surface_cells": 7, "principal_strains_in_the_plane_percent": [0.3, 0.3], "strain_along_the_normal_percent": -0.2, "least_angle_between_its_closest_rows_and_those_of_the_crystal_below_deg": 11}, "atoms_added_to_the_lower_and_the_upper_lead's_perfect_face": [0, 0]}, "resistance": {"by_method": {"r²SCAN": {"specific_resistance_fOhm_m2": 1.99, "conductance_per_fOhm_m2": 0.2835, "perfect_crystal's_ballistic_conductance_per_fOhm_m2": {"lower Al3Sc": 0.542, "upper CoSi2": 0.818}, "percent_of_channels_reflected": {"lower Al3Sc": 47.7, "upper CoSi2": 65.3}, "percent_that_must_reflect_for_want_of_a_channel_at_the_same_wavevector_of_this_cell": {"lower Al3Sc": 0.0, "upper CoSi2": 34.0}, "change_in_the_resistance_on_every_other_k_point_percent": -1.0}, "PBEsol": {"specific_resistance_fOhm_m2": 1.96, "conductance_per_fOhm_m2": 0.2872, "perfect_crystal's_ballistic_conductance_per_fOhm_m2": {"lower Al3Sc": 0.544, "upper CoSi2": 0.826}, "percent_of_channels_reflected": {"lower Al3Sc": 47.2, "upper CoSi2": 65.2}, "percent_that_must_reflect_for_want_of_a_channel_at_the_same_wavevector_of_this_cell": {"lower Al3Sc": 0.0, "upper CoSi2": 34.0}, "change_in_the_resistance_on_every_other_k_point_percent": -0.3}, "LAK": {"specific_resistance_fOhm_m2": 2.04, "conductance_per_fOhm_m2": 0.2797, "perfect_crystal's_ballistic_conductance_per_fOhm_m2": {"lower Al3Sc": 0.543, "upper CoSi2": 0.812}, "percent_of_channels_reflected": {"lower Al3Sc": 48.4, "upper CoSi2": 65.5}, "percent_that_must_reflect_for_want_of_a_channel_at_the_same_wavevector_of_this_cell": {"lower Al3Sc": 0.0, "upper CoSi2": 33.0}, "change_in_the_resistance_on_every_other_k_point_percent": -0.9}}, "range_across_methods_as_percent_of_their_mean": 4.0, "what_it_adds_to_a_via_of_10_by_10_nm_in_r²SCAN_ohm": 19.9, "specific_resistance_if_the_join_scattered_every_electron_at_random_from_r²SCAN's_leads_fOhm_m2": 1.53}, "adhesion": {"lower Al3Sc | upper CoSi2": {"work_of_adhesion_J_m2": {"r²SCAN": 2.31, "PBEsol": 2.46, "RPBE": 1.85}, "work_functions_of_the_parted_faces_in_r²SCAN_eV": {"lower half": 4.31, "upper half": 5.16}}}, "with_copper_for_comparison": {"Cu(111) | Al3Sc(111)": {"specific_resistance_fOhm_m2": {"r²SCAN": 1.59, "PBEsol": 1.6, "LAK": 1.6}, "work_of_adhesion_J_m2": {"r²SCAN": 2.57, "PBEsol": 2.73, "RPBE": 1.98}}, "Cu(111) | Si-terminated CoSi2(111)": {"specific_resistance_fOhm_m2": {"r²SCAN": 1.72, "PBEsol": 1.65, "LAK": 1.78}, "work_of_adhesion_J_m2": {"r²SCAN": 2.65, "PBEsol": 2.8, "RPBE": 1.95}}}, "bonds_and_charges_in_r²SCAN": {"lower Al3Sc | upper CoSi2": {"spacing_of_the_two_first_layers_A": 2.11, "their_ranges_of_heights_A": [0.48, 0.22], "pairs_of_the_two_materials": {"Al-Si": {"shortest_A": 2.48, "within_2.78_A": {"per_nm2": 13.9, "mean_A": 2.59}}, "Al-Co": {"shortest_A": 2.66, "within_3.01_A": {"per_nm2": 7.0, "mean_A": 2.7}}, "Sc-Si": {"shortest_A": 2.53, "within_3.07_A": {"per_nm2": 8.1, "mean_A": 2.84}}, "Sc-Co": {"shortest_A": 2.91, "within_3.3_A": {"per_nm2": 4.6, "mean_A": 3.11}}}, "atoms_at_the_interface": {"lower Al3Sc": {"Al": {"atoms": 9, "mean_bader_charge_e": 0.22}, "Sc": {"atoms": 3, "mean_bader_charge_e": 1.33}}, "upper CoSi2": {"Si": {"atoms": 7, "mean_bader_charge_e": -0.3}}}}, "the leads' deeper relaxed planes": {"lower Al3Sc": {"Al": {"atoms": 18, "mean_bader_charge_e": -0.42}, "Sc": {"atoms": 6, "mean_bader_charge_e": 1.27}}, "upper CoSi2": {"Si": {"atoms": 21, "mean_bader_charge_e": 0.57}, "Co": {"atoms": 7, "mean_bader_charge_e": -1.16}}}, "net_bader_charge_e_per_nm2": {"lower Al3Sc": 7.3, "upper CoSi2": -7.3}}, "structure": {"about": "The relaxed slab. Its first 24 atoms and its next 42 are perfect crystal, which the lower and the upper lead continue.", "cell_A": [[9.9773, 0.0, 0.0], [-4.9886, 8.6406, 0.0], [0.0, 0.0, 36.0]], "atoms_A": [["Al", -1.663, 5.76, 8.863], ["Al", 3.326, 2.88, 8.863], ["Al", 8.314, 0.0, 8.863], ["Al", 0.831, 1.44, 8.863], ["Al", 0.831, 7.2, 8.863], ["Al", 5.82, 4.32, 8.863], ["Al", 0.831, 4.32, 8.863], ["Al", 5.82, 1.44, 8.863], ["Al", -4.157, 7.2, 8.863], ["Sc", -1.663, 2.88, 8.863], ["Sc", 3.326, 0.0, 8.863], ["Sc", 3.326, 5.76, 8.863], ["Al", 1.663, 0.0, 6.5], ["Al", 1.663, 5.76, 6.5], ["Al", 6.652, 2.88, 6.5], ["Al", -0.831, 4.32, 6.5], ["Al", 4.157, 1.44, 6.5], ["Al", 4.157, 7.2, 6.5], ["Al", -0.831, 7.2, 6.5], ["Al", 4.157, 4.32, 6.5], ["Al", -0.831, 1.44, 6.5], ["Sc", -3.326, 5.76, 6.5], ["Sc", 1.663, 2.88, 6.5], ["Sc", 6.652, 0.0, 6.5], ["Si", 4.76, 4.116, 24.035], ["Si", -1.654, 2.882, 24.035], ["Si", 1.909, 1.648, 24.035], ["Si", 5.472, 0.413, 24.035], ["Si", 4.047, 7.82, 24.035], ["Si", -2.367, 6.585, 24.035], ["Si", 1.196, 5.351, 24.035], ["Co", 5.472, 6.174, 24.795], ["Co", -0.942, 4.939, 24.795], ["Co", 2.622, 3.705, 24.795], ["Co", 6.185, 2.471, 24.795], ["Co", -0.229, 1.236, 24.795], ["Co", 3.334, 0.002, 24.795], ["Co", 1.909, 7.408, 24.795], ["Si", 6.898, 4.528, 25.555], ["Si", 0.484, 3.294, 25.555], ["Si", 4.047, 2.059, 25.555], ["Si", 7.61, 0.825, 25.555], ["Si", -3.792, 8.231, 25.555], ["Si", -0.229, 6.997, 25.555], ["Si", 3.334, 5.762, 25.555], ["Si", 2.622, 3.705, 27.096], ["Si", 6.185, 2.471, 27.096], ["Si", -0.229, 1.236, 27.096], ["Si", 3.334, 0.002, 27.096], ["Si", 1.909, 7.408, 27.096], ["Si", 5.472, 6.174, 27.096], ["Si", -0.942, 4.939, 27.096], ["Co", 3.334, 5.762, 27.856], ["Co", 6.898, 4.528, 27.856], ["Co", 0.484, 3.294, 27.856], ["Co", 4.047, 2.059, 27.856], ["Co", 7.61, 0.825, 27.856], ["Co", -3.792, 8.231, 27.856], ["Co", -0.229, 6.997, 27.856], ["Si", 4.76, 4.116, 28.616], ["Si", -1.654, 2.882, 28.616], ["Si", 1.909, 1.648, 28.616], ["Si", 5.472, 0.413, 28.616], ["Si", 4.047, 7.82, 28.616], ["Si", -2.367, 6.585, 28.616], ["Si", 1.196, 5.351, 28.616], ["Al", -1.694, 5.79, 15.895], ["Al", 3.482, 2.838, 15.982], ["Al", 8.228, -0.005, 16.132], ["Al", 0.876, 1.451, 15.894], ["Al", 0.72, 7.085, 15.983], ["Al", 5.863, 4.398, 16.131], ["Al", 0.883, 4.245, 16.132], ["Al", 5.812, 1.399, 15.894], ["Al", -4.197, 7.355, 15.982], ["Sc", -1.66, 2.88, 16.255], ["Sc", 3.328, -0.001, 15.773], ["Sc", 3.328, 5.761, 16.003], ["Al", 1.642, 0.005, 13.552], ["Al", 1.67, 5.743, 13.636], ["Al", 6.686, 2.895, 13.66], ["Al", -0.833, 4.285, 13.66], ["Al", 4.175, 1.457, 13.552], ["Al", 4.141, 7.203, 13.636], ["Al", -0.823, 7.178, 13.552], ["Al", 4.172, 4.333, 13.637], ["Al", 9.118, 1.461, 13.66], ["Sc", -3.328, 5.786, 13.61], ["Sc", 1.69, 2.871, 13.61], ["Sc", 1.645, 8.623, 13.611], ["Al", -0.008, 2.875, 11.249], ["Al", 4.989, 0.001, 11.219], ["Al", 4.978, 5.764, 11.234], ["Al", -2.492, 7.2, 11.218], ["Al", 2.506, 4.33, 11.235], ["Al", 7.485, 1.452, 11.251], ["Al", 2.495, 1.439, 11.219], ["Al", 2.499, 7.187, 11.235], ["Al", -2.483, 4.315, 11.25], ["Sc", 9.963, 0.0, 11.26], ["Sc", 0.009, 5.747, 11.261], ["Sc", 4.997, 2.894, 11.261], ["Si", -0.917, 4.934, 18.089], ["Si", 2.621, 3.837, 18.084], ["Si", 6.169, 2.496, 18.089], ["Si", -0.252, 1.211, 18.089], ["Si", 3.329, 0.0, 18.304], ["Si", 2.018, 7.334, 18.084], ["Si", 5.348, 6.108, 18.084], ["Co", -0.222, 7.012, 18.561], ["Co", 3.329, 5.76, 18.913], ["Co", 6.906, 4.516, 18.578], ["Co", 0.463, 3.285, 18.578], ["Co", 4.021, 2.06, 18.56], ["Co", 7.607, 0.84, 18.578], ["Co", -3.79, 8.21, 18.56], ["Si", 1.167, 5.36, 19.494], ["Si", 4.758, 4.09, 19.494], ["Si", -1.66, 2.881, 19.45], ["Si", 1.885, 1.68, 19.446], ["Si", 5.505, 0.411, 19.446], ["Si", 4.061, 7.834, 19.494], ["Si", -2.393, 6.551, 19.446], ["Si", 6.891, 4.52, 20.961], ["Si", 0.476, 3.297, 20.961], ["Si", 4.044, 2.054, 20.95], ["Si", 7.612, 0.824, 20.96], ["Si", -3.795, 8.231, 20.951], ["Si", -0.236, 6.996, 20.951], ["Si", 3.331, 5.761, 21.126], ["Co", -2.374, 6.583, 21.704], ["Co", 1.163, 5.348, 21.745], ["Co", 4.774, 4.088, 21.745], ["Co", -1.657, 2.88, 21.709], ["Co", 1.907, 1.649, 21.704], ["Co", 5.472, 0.409, 21.704], ["Co", 4.058, 7.846, 21.745], ["Si", -0.967, 4.937, 22.501], ["Si", 2.616, 3.695, 22.501], ["Si", 6.197, 2.449, 22.502], ["Si", -0.22, 1.257, 22.502], ["Si", 3.333, 0.001, 22.485], ["Si", 1.902, 7.416, 22.501], ["Si", 5.48, 6.173, 22.501]]}, "run_times": ["r²SCAN relaxation of a bulk crystal, in our DFT code (4 atoms): 11 s on 16 vCPUs (AMD EPYC).", "r²SCAN relaxation of a bulk crystal, in our DFT code (3 atoms): 5 s on 8 vCPUs (AMD EPYC).", "r²SCAN relaxation of the bulk crystals on their common plane lattice, in our DFT code (4 atoms): 40 s on 16 vCPUs (Intel Xeon).", "search for the stack's forms with the learned potentials PET-MAD-XS and PET-MAD, 2 runs (144 atoms): 679 to 680 s each on 16 vCPUs (Intel Xeon).", "r²SCAN relaxation of the stack, in our DFT code, 6 runs (140 to 144 atoms): 206 to 579 s each on 32 vCPUs (AMD EPYC, Intel Xeon).", "r²SCAN single point of a strained bulk crystal, in our DFT code (4 atoms): 37 s on 16 vCPUs (AMD EPYC).", "r²SCAN single point, in our DFT code (144 atoms): 1,595 s on 32 vCPUs (AMD EPYC 9755).", "r²SCAN relaxation of one of the parted halves, in our DFT code, 2 runs (60 to 84 atoms): 51 to 142 s each on 16 vCPUs (AMD EPYC, Intel Xeon).", "r²SCAN single point, in our DFT code, 2 runs (60 to 84 atoms): 597 to 817 s each on 16 vCPUs (AMD EPYC, Intel Xeon).", "PBEsol relaxation of a bulk crystal, in our DFT code (4 atoms): 15 s on 16 vCPUs (AMD EPYC).", "PBEsol relaxation of a bulk crystal, in our DFT code (3 atoms): 8 s on 8 vCPUs (AMD EPYC).", "PBEsol single point, in our DFT code, 2 runs (60 to 84 atoms): 135 to 319 s each on 16 vCPUs (AMD EPYC).", "RPBE relaxation of a bulk crystal, in our DFT code (4 atoms): 18 s on 16 vCPUs (AMD EPYC).", "RPBE relaxation of a bulk crystal, in our DFT code (3 atoms): 11 s on 8 vCPUs (AMD EPYC).", "RPBE single point, in our DFT code, 2 runs (60 to 84 atoms): 171 to 256 s each on 16 vCPUs (AMD EPYC, AMD EPYC 9R45).", "PBEsol single point, in our DFT code (144 atoms): 38 s on one H100.", "RPBE single point, in our DFT code (144 atoms): 29 s on one H100.", "r²SCAN transmission in our DFT code (255 atoms): 111 s on one H100.", "PBEsol transmission in our DFT code (255 atoms): 100 s on one H100.", "LAK transmission in our DFT code (255 atoms): 154 s on one H100."]}